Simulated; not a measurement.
{"series": "Pb adatoms on metals' bcc (100) faces", "what_changes": "the substrate's metal", "about": "These values are gathered from the members' own records, and the series may have further members that aren't given here. A pair of members is compared in the methods that have both. The methods disagree on it if two put it in opposite orders, each by more than any stated margin, and it's otherwise too close to tell if one is within that margin. Signs are counted likewise. A percentage is null where the mean size is within the margin. Agreement between methods doesn't show that they're right.", "quantities": [{"quantity": "barrier for hopping, in the easiest direction, in eV", "methods_and_checks": ["Plane-wave PAW in the DFT code. Sites and paths were searched on a learned potential that was corrected to each member's first method, and were converged in every semilocal one, while any hybrid's values are single points. A barrier for hopping is the highest saddle on the lowest route that was found from the adatom's lowest site to a copy of it, less that site's energy. On flat faces, mostly of metals, r²SCAN+rVV10's barriers have a median error of 26% against 87 measurements, which misses our mark of 20%."], "members": [{"member": "Fe(100)", "RPBE": 0.381, "r²SCAN+rVV10": 0.767}, {"member": "Nb(100)", "r²SCAN+rVV10": 1.229, "PBEsol": 1.159, "RPBE": 1.046}, {"member": "Mo(100)", "note": "Its own record lists a doubt.", "PBEsol": 0.988, "r²SCAN+rVV10": 0.91, "RPBE": 0.737}, {"member": "Ta(100)", "r²SCAN+rVV10": 1.388, "PBEsol": 1.321, "RPBE": 1.132}, {"member": "W(100)", "note": "Its own record lists a doubt.", "r²SCAN+rVV10": 0.868, "PBEsol": 0.865, "RPBE": 0.643}], "agreement": {"margin": 0.02, "r²SCAN+rVV10 against RPBE": {"on_each_member's_sign": {"agree": 5, "disagree": 0}, "on_each_pair's_order": {"agree": 10, "disagree": 0}, "mean_difference": 0.245, "mean_absolute_difference_as_percent_of_the_mean_size": 31.0, "mean_absolute_difference_in_changes_between_members_as_percent_of_their_mean_size": 26.2}, "PBEsol against RPBE": {"on_each_member's_sign": {"agree": 4, "disagree": 0}, "on_each_pair's_order": {"agree": 6, "disagree": 0}, "mean_difference": 0.194, "mean_absolute_difference_as_percent_of_the_mean_size": 21.8, "mean_absolute_difference_in_changes_between_members_as_percent_of_their_mean_size": 25.2}}}, {"quantity": "barrier for exchange with a surface atom, in eV", "methods_and_checks": ["Plane-wave PAW in the DFT code. Sites and paths were searched on a learned potential that was corrected to each member's first method, and were converged in every semilocal one, while any hybrid's values are single points. In an exchange the adatom takes a surface atom's place, and that atom becomes the adatom. On flat faces, mostly of metals, r²SCAN+rVV10's barriers have a median error of 26% against 87 measurements, which misses our mark of 20%."], "members": [{"member": "Fe(100)", "RPBE": 0.793, "r²SCAN+rVV10": 1.118}, {"member": "Nb(100)", "r²SCAN+rVV10": 1.552, "PBEsol": 1.431, "RPBE": 1.409}, {"member": "Mo(100)", "note": "Its own record lists a doubt.", "PBEsol": 1.41, "r²SCAN+rVV10": 1.54, "RPBE": 1.341}, {"member": "W(100)", "note": "Its own record lists a doubt.", "r²SCAN+rVV10": 1.793, "PBEsol": 1.614, "RPBE": 1.498}], "agreement": {"margin": 0.02, "r²SCAN+rVV10 against RPBE": {"on_each_member's_sign": {"agree": 4, "disagree": 0}, "on_each_pair's_order": {"agree": 5, "disagree": 0, "too_close_to_tell": 1}, "mean_difference": 0.241, "mean_absolute_difference_as_percent_of_the_mean_size": 19.1, "mean_absolute_difference_in_changes_between_members_as_percent_of_their_mean_size": 29.4}, "PBEsol against RPBE": {"on_each_member's_sign": {"agree": 3, "disagree": 0}, "on_each_pair's_order": {"agree": 3, "disagree": 0}, "mean_difference": 0.069, "mean_absolute_difference_as_percent_of_the_mean_size": 4.9, "mean_absolute_difference_in_changes_between_members_as_percent_of_their_mean_size": 59.9}}}, {"quantity": "adsorption energy, in eV", "methods_and_checks": ["Plane-wave PAW in the DFT code. Sites and paths were searched on a learned potential that was corrected to each member's first method, and were converged in every semilocal one, while any hybrid's values are single points. An adsorption energy is from the clean slab and the free atom, and is negative where the atom binds. Against 26 measured adsorption energies of metal atoms, nearly all on metals, r²SCAN+rVV10's median error is 26% (0.53 eV; always guessing the measured median gives 15%), and it binds too strongly in 21. That misses our mark of 10%."], "members": [{"member": "Fe(100)", "RPBE": -3.205, "r²SCAN+rVV10": -3.951}, {"member": "Nb(100)", "r²SCAN+rVV10": -4.678, "PBEsol": -4.76, "RPBE": -3.796}, {"member": "Mo(100)", "note": "Its own record lists a doubt.", "PBEsol": -4.901, "r²SCAN+rVV10": -4.711, "RPBE": -3.855}, {"member": "Ta(100)", "r²SCAN+rVV10": -4.64, "PBEsol": -4.681, "RPBE": -3.738}, {"member": "W(100)", "note": "Its own record lists a doubt.", "r²SCAN+rVV10": -4.825, "PBEsol": -4.884, "RPBE": -3.888}], "agreement": {"margin": 0.02, "all methods": {"on_each_member's_sign": {"agree": 5, "disagree": 0}, "on_each_pair's_order": {"agree": 9, "disagree": 0, "too_close_to_tell": 1}}, "r²SCAN+rVV10 against RPBE": {"on_each_member's_sign": {"agree": 5, "disagree": 0}, "on_each_pair's_order": {"agree": 10, "disagree": 0}, "mean_difference": -0.865, "mean_absolute_difference_as_percent_of_the_mean_size": 23.4, "mean_absolute_difference_in_changes_between_members_as_percent_of_their_mean_size": 28.9}, "PBEsol against RPBE": {"on_each_member's_sign": {"agree": 4, "disagree": 0}, "on_each_pair's_order": {"agree": 5, "disagree": 0, "too_close_to_tell": 1}, "mean_difference": -0.987, "mean_absolute_difference_as_percent_of_the_mean_size": 25.8, "mean_absolute_difference_in_changes_between_members_as_percent_of_their_mean_size": 67.0}}}]}